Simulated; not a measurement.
{"formula": "Cu2MgSiTe3S", "space_group": "Cm", "property": "refractive index and optical absorption", "method": {"name": "r²SCAN+rVV10 by independent particles, moved to HSE06's gap, without excitons, local fields, phonons or spin–orbit coupling", "program": "dft", "known_error": "In our tests on 54 crystals with direct gaps over 1.2 eV, it missed the refractive index measured below the gap by 3% on average, while Abbe numbers were about a quarter too high, and absorption near the edge was often only half the measured."}, "notes": ["If p, d or f levels of Te form a band edge, spin–orbit coupling mixes them, which can brighten a weak or forbidden transition, though not one that parity forbids, and can shrink the spread between polarisations.", "The onsets share the error of HSE06's gap. In our tests on 80 compounds of Cu or Ag, HSE06 missed the measured gap by 0.35 eV on average, and was usually too narrow.", "The remaining notes are on the crystal's structure and ground state.", "r²SCAN+rVV10 puts Cu's and Ag's filled d levels too high, so such a compound's gap is typically 0.6 to 1.1 eV too narrow, and can close."], "caution": "Some of these results are doubtful; see the notes after them.", "values": {"refractive_index_at_long_wavelengths": 2.84, "electronic_permittivity": 8.06, "refractive_index_at_589_nm": 3.29, "refractive_index_at_589_nm_by_polarisation": {"along a": 3.15, "along b": 3.28, "perpendicular to the ab plane": 3.44}, "birefringence_at_long_wavelengths": 0.153, "birefringence_at_589_nm": 0.291, "abbe_number": null, "onset_of_direct_absorption_at_1_per_μm_eV": 1.89, "onset_above_band_gap_eV": 0.17, "onset_of_direct_absorption_at_10_per_μm_eV": 2.49, "direct_absorption_at_589_nm_per_μm": 3.0, "efficiency_of_an_ideal_solar_cell_0.5_μm_thick_by_direct_absorption_percent": 23.0}, "structure": {"cell": {"a": 8.384, "b": 8.391, "c": 6.968, "beta": 125.8}, "sites": [["Cu", "4b", 0, 0.225, 0], ["Mg", "2a", 0.4545, 0, 0.4455], ["Si", "2a", 0.0048, 0, 0.4664], ["Te", "2a", 0.6314, 0, 0.2041], ["Te", "4b", 0.1253, 0.2365, 0.7413], ["S", "2a", 0.0916, 0, 0.2256]], "relaxed_in": "r²SCAN+rVV10", "starting_structure": "a calculated one from the Open Quantum Materials Database"}, "ground_state": {"method": "r²SCAN+rVV10", "program": "dft", "energy_above_hull_meV_per_atom": 87, "magnetic_order": "none"}, "notes_on_the_results": {"notes": ["Every transition is moved up by 0.55 eV, which makes the least direct gap 1.76 eV, as in HSE06. The band gap in HSE06 is 1.72 eV, and without phonons nothing is absorbed between the two.", "The transition across r²SCAN+rVV10's least direct gap, at Γ, is weak: its Kane energy 2|p|²/m is 0.81 eV, as a mean over polarisations. The first transition at that point whose mean Kane energy is 1 eV or more lies 0.14 eV higher.", "Some polarisation reaches 1 per μm at 1.84 eV, and at 1.96 eV all of them do, a spread of 0.12 eV. The first polarisation lies perpendicular to the bc plane and the last at 16° from a, 52° apart.", "Up to 9 eV, the mean ε₂, smoothed, has peaks of 11 at 4.0 eV and 9.7 at 5.4 eV.", "Light of 589 nm lies above the direct gap, so the index there is the real part of a complex one, which we haven't tested and which can change fast with the wavelength. The mean index rises by 0.3169 from 656 to 486 nm, for an Abbe number of 7.2, which doesn't count, since the crystal absorbs at or near those wavelengths.", "Sunlight (AM1.5G) offers 21.8 mA/cm² above the band gap of 1.72 eV, of which a film 500 nm thick on a mirror, with no reflection at its front, absorbs 17.6. With only the radiative loss of a perfect absorber with that gap, a film's efficiency would be 23.0%.", "Spin–orbit coupling, which is left out, narrows the least direct gap by 0.13 eV, and may move the onsets by as much."]}, "run_times": {"this_property": ["HSE06 single point with band energies (8 atoms, 75 k-points, bands at 5 k-points): 39 s on 16 vCPUs (AMD EPYC).", "r²SCAN+rVV10 single point with independent-particle optics, 2 runs (8 atoms, 80 k-points): 33 s (1 k-point for the optics, 13 empty bands) and 5.7 min (37 empty bands) on 4 vCPUs (AMD EPYC).", "Together these used 35 vCPU-minutes."]}}